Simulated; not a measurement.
{"formula": "Ba5Al2Sn5", "space_group": "C2/m", "property": "Mössbauer parameters", "of": {"nucleus": "119Sn"}, "method": {"name": "r²SCAN", "program": "dft", "known_error": "In our tests its isomer shifts missed 27 measured ones by 0.12 mm/s on average, and its splittings were typically a quarter off, and too large for tin(II)."}, "notes": ["The parameters are for atoms at rest. Velocities are for the γ ray of 23.87 keV. The splitting has the sign of eQVzz, for the excited level's tabulated quadrupole moment Q of −132 mb (Stone, IAEA, INDC(NDS)-0833, 2021). A site's number counts its element's sites in the structure's order.", "The isomer shift is against CaSnO₃ or SnO₂, from the density at the nucleus by a straight line that is fitted to the measured shifts of 27 sites. How well it ranks similar crystals hasn't been tested.", "Spin–orbit coupling is left out, which can move the gradients at and beside Sn. In our tests it moved some heavy elements' by next to nothing, and Bi's in Bi₂Se₃ by over half."], "structure": {"cell": {"a": 18.255, "b": 4.438, "c": 13.302, "beta": 124.9}, "sites": [["Ba", "2a", 0, 0, 0], ["Ba", "4i", 0.3134, 0, 0.4146], ["Ba", "4i", 0.382, 0, 0.1919], ["Al", "4i", 0.3797, 0, 0.7426], ["Sn", "2c", 0, 0, 0.5], ["Sn", "4i", 0.0759, 0, 0.3252], ["Sn", "4i", 0.3051, 0, 0.8684]], "relaxed_in": "r²SCAN", "starting_structure": "a calculated one from the Alexandria database"}, "values": {"sites": {"Sn1": {"isomer_shift_mm_per_s": 2.45, "quadrupole_splitting_mm_per_s": 2.53, "Vzz_1e21_V_per_m2": -27.7, "asymmetry": 0.79, "Vzz_axis": "at 84° to its shortest bond (to Sn)"}, "Sn2": {"isomer_shift_mm_per_s": 1.96, "quadrupole_splitting_mm_per_s": 0.44, "Vzz_1e21_V_per_m2": -5.09, "asymmetry": 0.49, "Vzz_axis": "at 89° to its shortest bond (to Al)"}, "Sn3": {"isomer_shift_mm_per_s": 2.14, "quadrupole_splitting_mm_per_s": -1.58, "Vzz_1e21_V_per_m2": 18.5, "asymmetry": 0.43, "Vzz_axis": "along b"}}, "mean_isomer_shift_mm_per_s": 2.13}, "ground_state": {"method": "r²SCAN", "program": "dft", "energy_above_hull_meV_per_atom": 102, "magnetic_order": "none"}, "notes_on_the_results": {"notes": ["By Löwdin's projections, Sn1's valence shell holds 1.54 s and 2.69 p electrons, of which the p orbital along the axis of Vzz holds 1.12 electrons, and the two across it 0.78 each on average; Sn2's valence shell holds 1.32 s and 2.98 p electrons, of which the p orbital along the axis of Vzz holds 1.10 electrons, and the two across it 0.94 each on average; Sn3's valence shell holds 1.43 s and 2.95 p electrons, of which the p orbital along the axis of Vzz holds 0.86 electrons, and the two across it 1.05 each on average. These counts move charge from anions to cations, so they compare only between sites with like neighbours, and to about 0.03 electron. In our tests such counts followed large changes of a gradient, but not always those of about 10%. In a few test crystals an s electron was worth about +3.6 mm/s of shift, and a p electron −0.4."]}, "run_times": {"this_property": ["r²SCAN single point with electric field gradients, 2 runs (12 atoms): 17 s (450 k-points) and 20 s (240 k-points) on 16 vCPUs.", "r²SCAN single point (12 atoms, 216 k-points): 25 s on 16 vCPUs (Intel Xeon).", "Together these used 17 vCPU-minutes."]}}